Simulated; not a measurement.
{"material": "perovskite BaTiO₃ with 4 Pb for Ba in 8 formula units, with its cations in a quasi-random order, stress-free", "wanted": "its permittivity, soft modes and gap, as a capacitor's dielectric", "series": ["perovskite BaTiO₃ with 4 M for Ba in 8 formula units, with its cations in a quasi-random order, stress-free: M changes", "perovskite ATiO₃ with 4 Pb for A in 8 formula units, with its cations in a quasi-random order, stress-free: A changes", "perovskite BaTiO₃ with n times 1 Pb for Ba, with its cations in a quasi-random order, stress-free: the share changes"], "method": "Plane-wave PAW DFT in VASP 6.6.1 (a patched build, r10), at 0 K and without spin, in a neutral periodic cell, Ba₄Pb₄Ti₈O₂₄. It has a cutoff of 600 eV, mostly the GW potentials, a correction for Pulay stress, and 8 k-points, moved a quarter of a step off Γ. Its cations' order is the one in that cell whose pair correlations are nearest to a random alloy's. The learned potential PET-MAD searched for distortions from 34 shaken starts, and PBEsol relaxed its lowest minimum. As the cell repeats, its added Pb atoms form an endless network of sites under 4 Å apart. Each functional relaxed the atoms and the lattice itself, and went on downhill wherever a vibration at Γ was unstable, alone or with a strain, whose stiffness was taken from the learned potential. So only distortions with this cell's period were tried. Force constants are by central differences: along all 117 directions in PBEsol, and along the soft and polar ones (18 in r²SCAN+rVV10 and 24 in the LDA) in the others, with PBEsol's between the rest. Optical permittivities and Born charges are by perturbation theory, which VASP doesn't have for meta-GGAs. So each permittivity that is labelled r²SCAN+rVV10 has that functional's structure and forces, but PBEsol's optical part and Born charges on that structure. For fields of 1 MV/cm, the atoms are relaxed at fixed strain under the field's forces on their zero-field Born charges, with the symmetry that the field leaves. Gaps are on a finer mesh through Γ. A hybrid's is for the r²SCAN+rVV10 structure, as PBEsol's gap there plus the hybrid's change from it on a coarse mesh. The dielectric-dependent hybrid is PBE0 with its share of exact exchange set to 1 over PBEsol's mean optical permittivity there.", "definitions": "Permittivities are relative and at fixed strain, for one domain with classical ions at 0 K, and have no part from moving walls, hopping defects or carriers. a, b and c are the conventional axes of the ideal perovskite structure, as this cell deforms them. Where it shears them, values along a, b and c are along the three perpendicular directions that lie nearest to them. A mean is a third of the trace. A numerical range is for every force constant being 0.1 eV/Å² stiffer or softer, and a permittivity is given as over a value where a direction that carries a dipole is too flat to resolve. The permittivity between two fields is the change in electric displacement over the change in field, each applied to the relaxed cell. An axis's soft mode is the lowest transverse vibration that gives at least a tenth of the ions' permittivity along it, or else the one that gives most. Where several give about a tenth, a slight change in the forces can change which that is. A negative frequency is an imaginary one. A polar distortion is one that allows a polarisation which the ions on their ideal sites wouldn't, and may be only a dopant's off-centring. Shifts are from the nearest ideal sites, less the anions' mean shift. Their polarisation has no part from the electrons, and includes that of the atoms that move around a dopant or vacancy, which isn't ferroelectricity. Space groups hold within 0.012 Å, and coordinations are Hoppe's effective ones. A cell's framework is the bonds of the cations on Ti's sites, up to 1.3 times each one's mean length. The cell counts as its phase while it keeps most of the ideal framework's bonds, gains few others, and keeps roughly its shape, so it may be tilted, distorted, or rebuilt around a dopant.", "known_errors": ["Against measurements, where the first method is judged by marks that were set beforehand. In these checks alone, a cell with any polar distortion counts as having a 1/ε of 0, since none of the measured crystals is ferroelectric.", "1/ε of titanates and KTaO₃ at room temperature, in r²SCAN+rVV10, PBEsol and the LDA: 5 values are off by a mean 46%, 61% and 32%, or with signs −43%, −61% and −12% (mark 20%). That misses. Scored again afterwards, with each polar cell's own permittivity: 5 values are off by a mean 36%, 42% and 32%, or with signs −33%, −41% and −12%.", "1/ε of rutile, titanates and BaZrO₃ under 50 K, in r²SCAN+rVV10, PBEsol and the LDA: 6 values are off by a mean 32%, 49% and 31%, or with signs −27%, −49% and −2.7% (mark 20%). That misses.", "1/ε between undoped oxides or their axes, in r²SCAN+rVV10, PBEsol and the LDA: 20 changes are off by 23%, 24% and 26% of their mean size (mark 50%); the sign is right in 20, 20 and 20 of 20 (mark 80%). That passes. Scored again afterwards, with each polar cell's own permittivity: 20 changes are off by 24%, 26% and 26% of their mean size; the sign is right in 20, 19 and 20 of 20.", "1/ε with doping or alloying, in rutile, perovskites and MgO, where Al in rutile has only a sign, in r²SCAN+rVV10, PBEsol and the LDA: 7 changes are off by 132%, 122% and 136% of their mean size (mark 50%); the sign is right in 8, 5 and 7 of 10 (mark 80%). That misses. Scored again afterwards, with each polar cell's own permittivity: 7 changes are off by 62%, 72% and 63% of their mean size; the sign is right in 8, 6 and 7 of 10.", "Whether a crystal, alloy or strained film is ferroelectric when cold, in r²SCAN+rVV10, PBEsol and the LDA: it's right in 17, 15 and 17 of 19 (mark 80%). That passes.", "SrTiO₃'s permittivity between ±1 MV/cm at room temperature, from a fit that is probably extrapolated, and which of two directions in rutile a field lowers more, in r²SCAN+rVV10, PBEsol and the LDA: 1 value is off by 39%, 54% and 17%, or with signs 39%, 54% and 17% (mark 30%); the sign is right in 1, 1 and 1 of 1 (mark 100%). That misses.", "Undoped oxides' soft modes at room temperature, in r²SCAN+rVV10, PBEsol and the LDA: 11 values are off by a mean 17%, 27% and 15%, or with signs −14%, −27% and −9% (mark 15%). That misses.", "Undoped oxides' lattice constants at room temperature, in r²SCAN+rVV10, PBEsol and the LDA: 12 values are off by a mean 0.2%, 0.3% and 1.2%, or with signs −0.2%, −0.3% and −1.2% (mark 0.5%). That passes.", "Undoped oxides' optical permittivity, which for the first method is PBEsol's on its structure, in r²SCAN+rVV10, PBEsol and the LDA: 7 values are off by a mean 15%, 16% and 15%, or with signs 15%, 16% and 15% (mark 10%). That misses.", "Undoped oxides' gaps, mostly optical ones, in HSE06, the dielectric-dependent hybrid, r²SCAN+rVV10, PBEsol and the LDA: 18 values are off by a mean 8%, 6%, 29%, 42% and 40%, or with signs −2.6%, 3.0%, −29%, −42% and −40% (mark 10%); 11 changes are off by 38%, 20%, 38%, 48% and 43% of their mean size (mark 50%); the sign is right in 10, 11, 10, 9 and 10 of 11 (mark 80%). That passes.", "A ferroelectric cell's permittivity is that of one frozen domain. So a dopant or strain that makes it more polar can lower it here, and yet raise it at room temperature, by bringing the Curie point nearer. No such permittivity has a check against measurements.", "A finer k-mesh moved a soft mode's force constant by up to 0.1 eV/Å² in rutile, anatase and SrTiO₃, which is about 3% of a permittivity of 100, and 30% of one of 1,000. Equivalent axes can differ by as much. Four cases were repeated whole on finer meshes, which moved their gaps by under 1%.", "In the first 63 repeats in Quantum ESPRESSO, with other potentials, PBEsol's 1/ε differed by a median 3%. Soft crystals differed more: KTaO₃'s permittivity was about 330 here and 2,500 there, and BaO's 109 and 75.", "A doped cell is one arrangement, and not an average over them. So the arrangement, and the cell's shape, can decide the sign of a change, and of a trend with the share.", "The learned potential slightly favours polar forms. Of the first 135 cells that were searched again from another seed, two ended lower, by 1 and 4 meV per formula unit. "], "doubts": ["Some of these results are doubtful; see the notes after them."], "static_permittivity_along_a_b_c": {"r²SCAN+rVV10": [169, 169, 26.8], "PBEsol": [185, 185, 28.8], "LDA": [257, 257, 37.7]}, "mean_static_permittivity": {"r²SCAN+rVV10": 122, "PBEsol": 133, "LDA": 184}, "optical_permittivity_along_a_b_c": {"PBEsol on the r²SCAN+rVV10 structure": [6.77, 6.77, 6.12], "PBEsol": [6.81, 6.81, 6.17], "LDA": [7.03, 7.03, 6.49]}, "along b (the most polarisable axis in PBEsol)": {"static_permittivity's_numerical_range": {"r²SCAN+rVV10": [159, 182], "PBEsol": [172, 200], "LDA": [233, 287]}, "permittivity_between_fields_of_±1_MV_per_cm": {"r²SCAN+rVV10": 145, "PBEsol": 156, "LDA": 197}, "polarisation_gained_in_each_field_uC_per_cm2": {"r²SCAN+rVV10": [12.75, 12.75], "PBEsol": [13.69, 13.69], "LDA": [17.36, 17.36]}, "energy_stored_in_each_field_J_per_cm3": {"r²SCAN+rVV10": [5.93, 5.93], "PBEsol": [6.27, 6.27], "LDA": [7.65, 7.65]}}, "soft_mode_along_a_b_c_per_cm": {"r²SCAN+rVV10": [85, 85, 86], "PBEsol": [82, 82, 82], "LDA": [49, 49, 81]}, "its_share_of_the_ions'_permittivity": {"r²SCAN+rVV10": [0.14, 0.14, 0.14], "PBEsol": [0.14, 0.14, 0.11], "LDA": [0.17, 0.17, 0.2]}, "the_cell's_lowest_and_highest_optical_vibration_per_cm": {"PBEsol": [51, 788]}, "gap_eV": {"r²SCAN+rVV10": 2.27, "PBEsol": 1.91, "LDA": 1.73, "HSE06": 3.17, "dielectric-dependent hybrid": 3.14}, "dielectric-dependent_hybrid's_share_of_exact_exchange": 0.153, "space_group": {"r²SCAN+rVV10": "P4_2mc, with a polar distortion", "PBEsol": "P4_2mc, with a polar distortion", "LDA": "P4_2mc, with a polar distortion"}, "a_b_c_A": {"r²SCAN+rVV10": [3.929, 3.929, 4.118], "PBEsol": [3.921, 3.921, 4.102], "LDA": [3.898, 3.898, 4.004]}, "angles_deg": {"r²SCAN+rVV10": [90.0, 90.0, 90.0], "PBEsol": [90.0, 90.0, 90.0], "LDA": [90.0, 90.0, 90.0]}, "volume_per_formula_unit_A3": {"r²SCAN+rVV10": 63.55, "PBEsol": 63.05, "LDA": 60.83}, "mean_polar_shift_of_Ti_along_a_b_c_A": {"r²SCAN+rVV10": [0.0, 0.0, -0.25], "PBEsol": [0.0, 0.0, -0.243], "LDA": [0.0, 0.0, -0.193]}, "polarisation_of_the_ions'_shifts_by_formal_charges_uC_per_cm2": {"r²SCAN+rVV10": 39.9, "PBEsol": 39.4, "LDA": 32.4}, "mean_angle_at_the_anions_that_join_octahedra_deg": {"r²SCAN+rVV10": 170.3, "PBEsol": 170.4, "LDA": 172.1}, "what_explains_them_in_r²SCAN+rVV10": {"by_element": {"Ba": {"mean_bond_A": 2.819, "shortest_bond_A": 2.75, "coordination": 11.7, "largest_shift_A": 0.16, "mean_PBEsol_born_charge_along_a_b_c_e": [2.85, 2.85, 2.92]}, "Pb": {"mean_bond_A": 2.664, "shortest_bond_A": 2.505, "coordination": 8.6, "largest_shift_A": 0.44, "mean_PBEsol_born_charge_along_a_b_c_e": [3.57, 3.57, 3.55]}, "Ti": {"mean_bond_A": 1.934, "shortest_bond_A": 1.794, "coordination": 5.0, "largest_shift_A": 0.25, "mean_PBEsol_born_charge_along_a_b_c_e": [6.54, 6.54, 5.25]}, "O": {"largest_shift_A": 0.06, "mean_PBEsol_born_charge_along_a_b_c_e": [-3.25, -3.25, -2.83]}}, "framework's_bonds": {"ideal": 48, "lost": 0, "new": 0}, "valence_edge": {"over_the_mean_potential_at_the_oxygen_cores_eV": 122.54, "elements'_shares": {"O": 0.66, "Pb": 0.32}}, "conduction_edge": {"over_the_mean_potential_at_the_oxygen_cores_eV": 124.8, "elements'_shares": {"Ti": 0.97}}}, "changes": {"from": "perovskite BaTiO₃, stress-free", "1000 over the mean static permittivity": {"r²SCAN+rVV10": -12.3, "PBEsol": -10.4, "LDA": -5.8, "methods_agree_on_the_sign": "yes"}, "the permittivity between fields of ±1 MV/cm along the most polarisable axis": {"r²SCAN+rVV10": 91.6, "PBEsol": 89.6, "LDA": -62.0, "methods_agree_on_the_sign": "no"}, "the gap, in eV": {"r²SCAN+rVV10": -0.48, "PBEsol": -0.41, "LDA": -0.4, "HSE06": -0.7, "dielectric-dependent hybrid": -0.74, "methods_agree_on_the_sign": "yes"}}, "r²SCAN+rVV10_structure": {"cell_A": [[7.857, 0.0, 0.0], [0.0, 7.857, 0.0], [0.0, 0.0, 8.235]], "fractional_positions": {"Ba": "0.0000 0.0000 0.9943; 0.0000 0.0000 0.4943; 0.0000 0.5000 0.4954; 0.5000 0.0000 0.9954", "Pb": "0.0000 0.5000 0.9594; 0.5000 0.0000 0.4594; 0.5000 0.5000 0.9619; 0.5000 0.5000 0.4619", "Ti": "0.2476 0.2546 0.2328; 0.2546 0.2476 0.7328; 0.2476 0.7454 0.2328; 0.2546 0.7524 0.7328; 0.7524 0.2546 0.2328; 0.7454 0.2476 0.7328; 0.7524 0.7454 0.2328; 0.7454 0.7524 0.7328", "O": "0.2501 0.2515 0.0150; 0.0000 0.2482 0.2589; 0.2548 0.0000 0.2580; 0.2515 0.2501 0.5150; 0.0000 0.2548 0.7580; 0.2482 0.0000 0.7589; 0.2501 0.7485 0.0150; 0.0000 0.7518 0.2589; 0.2557 0.5000 0.2665; 0.2515 0.7499 0.5150; 0.0000 0.7452 0.7580; 0.2477 0.5000 0.7655; 0.7499 0.2515 0.0150; 0.5000 0.2477 0.2655; 0.7452 0.0000 0.2580; 0.7485 0.2501 0.5150; 0.5000 0.2557 0.7665; 0.7518 0.0000 0.7589; 0.7499 0.7485 0.0150; 0.5000 0.7523 0.2655; 0.7443 0.5000 0.2665; 0.7485 0.7499 0.5150; 0.5000 0.7443 0.7665; 0.7523 0.5000 0.7655"}}, "notes_on_the_results": {"doubts": ["In r²SCAN+rVV10, PBEsol and the LDA the cell is polar, so its permittivity may be a frozen ferroelectric's, and far from that at room temperature."]}, "run_times": ["a search with the learned potential PET-MAD, 3 runs (20 to 40 atoms): 76 to 330 s each on 16 vCPUs (AMD EPYC).", "PBEsol relaxation in VASP, 2 runs (40 atoms): 246 to 764 s each on 32 vCPUs (AMD EPYC, Intel Xeon).", "PBEsol forces on displaced atoms in VASP, 3 runs (40 atoms): 1,625 to 2,038 s each on 32 vCPUs (AMD EPYC).", "r²SCAN+rVV10 relaxation in VASP, 2 runs (40 atoms): 1,278 to 1,833 s each on 32 vCPUs (AMD EPYC, Intel Xeon).", "PBEsol permittivity and Born charges by perturbation theory in VASP, 2 runs (40 atoms): 2,770 to 4,734 s each on 32 vCPUs (AMD EPYC).", "r²SCAN+rVV10 forces on displaced atoms in VASP, 2 runs (40 atoms): 1,828 to 2,115 s each on 32 vCPUs (AMD EPYC, Intel Xeon).", "r²SCAN+rVV10 relaxation under constant forces in VASP, 2 runs (40 atoms): 1,005 to 2,040 s each on 32 vCPUs (Intel Xeon).", "r²SCAN+rVV10 levels on a fine mesh in VASP (40 atoms): 1,155 s on 32 vCPUs (AMD EPYC).", "PBEsol relaxation under constant forces in VASP (40 atoms): 412 s on 32 vCPUs (Intel Xeon).", "PBEsol levels on a fine mesh in VASP, 2 runs (40 atoms): 394 to 634 s each on 32 vCPUs (AMD EPYC).", "LDA relaxation in VASP (40 atoms): 966 s on 32 vCPUs (AMD EPYC).", "LDA forces on displaced atoms in VASP, 2 runs (40 atoms): 602 to 1,346 s each on 32 vCPUs (AMD EPYC).", "LDA permittivity and Born charges by perturbation theory in VASP (40 atoms): 11,267 s on 32 vCPUs (AMD EPYC).", "LDA relaxation under constant forces in VASP (40 atoms): 847 s on 32 vCPUs (AMD EPYC).", "LDA levels on a fine mesh in VASP (40 atoms): 447 s on 32 vCPUs (Intel Xeon).", "HSE06 single point in VASP, 3 runs (20 to 40 atoms): 410 to 1,150 s each on 32 vCPUs (AMD EPYC, Intel Xeon).", "dielectric-dependent hybrid single point in VASP (40 atoms): 1,172 s on 32 vCPUs (AMD EPYC).", "PBEsol relaxation in VASP, 6 runs (20 atoms): 95 to 377 s each on 16 vCPUs (AMD EPYC, Intel Xeon).", "PBEsol forces on displaced atoms in VASP, 3 runs (20 atoms): 767 to 895 s each on 16 vCPUs (AMD EPYC).", "r²SCAN+rVV10 relaxation in VASP, 2 runs (20 atoms): 628 to 903 s each on 16 vCPUs (AMD EPYC).", "PBEsol permittivity and Born charges by perturbation theory in VASP, 2 runs (20 atoms): 1,120 to 1,710 s each on 16 vCPUs (AMD EPYC, Intel Xeon).", "r²SCAN+rVV10 forces on displaced atoms in VASP, 4 runs (20 atoms): 616 to 859 s each on 16 vCPUs (AMD EPYC, Intel Xeon).", "LDA relaxation in VASP, 2 runs (20 atoms): 174 to 854 s each on 16 vCPUs (AMD EPYC, Intel Xeon).", "LDA forces on displaced atoms in VASP, 2 runs (20 atoms): 547 to 1,448 s each on 16 vCPUs (AMD EPYC).", "PBEsol levels on a fine mesh in VASP, 2 runs (20 atoms): 129 to 291 s each on 16 vCPUs (AMD EPYC, Intel Xeon)."]}